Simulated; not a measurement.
{"guest": "F", "face": "Ru(10-15)", "about": "F on the face and between the atoms under it. That bears on whether it gathers at the face of a growing film of Ru, or is buried in it. The face was cut from the crystal with a = 2.71, c = 4.28 Å. It has narrow (0001) terraces, between steps of both close-packed sorts.", "coverage": "1 F atom in the cell, or 1.0 on each nm²", "method": "Plane-wave PAW DFT in VASP 6.6.1, with its usual datasets at 450 eV. rev-vdW-DF2 made the structures, from the proposals of the learned potential PET-MAD. RPBE, BEEF-vdW and r²SCAN+rVV10 are single points on those, with all lengths scaled to each one's own lattice. The face is an ideal one, in a small cell with no other defect, and energies are electronic unless they say otherwise. The slab is Ru78, 9.6 Å thick with its lowest 21 atoms held, in a cell of 1.01 nm² by 23.3 Å. Its k-mesh is 2×3 shifted for structures and 3×4 shifted for energies, which are extrapolated from a Gaussian smearing of 0.2 eV, and have a dipole correction. The slab's runs have no spin, and each state was tested for a magnet from one start in rev-vdW-DF2. Against rev-vdW-DF2's, lengths are +0.9% in RPBE, +0.8% in BEEF-vdW, -0.3% in r²SCAN+rVV10. A depth is measured from the surface that a ball of radius 4 Å traces as it rolls over the film's nuclei. An atom is on the face where that is negative, shallow down to 2.15 Å, and deep from there to 4.3 Å.", "search": "PET-MAD relaxed 224 starts of the atom, on the face and under it, and found 30 minima that leave the other atoms on their sites. DFT relaxed the lowest few of each zone, and also started in up to three shallow holes where PET-MAD has no minimum. A zone's state is the lowest that ended there. Any structure in which whole planes of the film had slid was set aside, even if lower, since these values are for the unfaulted film. PET-MAD then tried 96 bands between near minima, and 48 pushes of the atom. A top is the highest saddle that DFT converged on the lowest route that was found between two states, and was followed down on both sides. A route may begin at any site on the face whose depth is less than −0.8 Å, since moves along the face are taken to be easier. A lower state or route may exist, and a hop this near the face needn't have the bulk's barrier. Last, as a test, each buried state with a film atom over 0.6 Å off its clean site was shaken at random, by about 0.08 Å an atom, and relaxed again. One such shake can miss an unstable state.", "known_errors": ["Our check against measurements, mostly quoted ones, had only lone atoms in pure metals, with no halogen and only two on a lattice site. It added the interstitials' zero-point energies. For the deepest H's energy against the enthalpy of solution in the bulk, in 14 cases (H), rev-vdW-DF2 was off by a mean 0.11 eV (24% of their mean size), and by 21% in the changes between them, which met our mark. The first figure is 42% in RPBE, 52% in BEEF-vdW and 23% in r²SCAN+rVV10. For the face's state against the deepest, beside the enthalpy of segregation, in 15 cases (C, S, Si and H), rev-vdW-DF2 was off by a mean 0.29 eV (23% of their mean size), and by 56% in the changes between them, which missed our mark. The first figure is 25% in RPBE, 25% in BEEF-vdW and 30% in r²SCAN+rVV10. Those on a lattice site were off by 0.70 eV (50%) and 0.75 eV (79%), against measurements that we had marked beforehand as weak.", "For the barriers against measured ones, most of which are of diffusion in the bulk and were set beside the inner hop's, in 15 cases (C, H, N and O), rev-vdW-DF2 was off by a mean 0.24 eV (18% of their mean size), and by 34% in the changes between them, which missed our mark. The first figure is 17% in RPBE, 19% in BEEF-vdW and 19% in r²SCAN+rVV10.", "In random samples, the differences between a case's states and tops moved by a mean 0.01 eV (1% of their mean size) and at most 0.10 eV, in 174 cases, with two more k-points each way in rev-vdW-DF2. Lone atoms' formation energies then moved by a mean 0.01 eV (1% of their mean size) and at most 0.14 eV, in 171 cases. The Bader charges' grid wasn't tested.", "Our DFT code, a second code with its own datasets, differed on the energies between states and tops by a mean 0.02 eV (1% of their mean size) and at most 0.14 eV, in 122 cases, and in r²SCAN+rVV10 by a mean 0.02 eV (1% of their mean size) and at most 0.15 eV, in 122 cases. It didn't repeat the formation energies.", "On lattice sites, a larger slab moved those differences in rev-vdW-DF2 by a mean 0.11 eV (13% of their mean size) and at most 0.53 eV, in 18 cases, and the formation energies by a mean 0.09 eV (5% of their mean size) and at most 0.59 eV, in 20 cases.", "Between the atoms, a larger slab moved those differences in rev-vdW-DF2 by a mean 0.08 eV (4% of their mean size) and at most 0.37 eV, in 9 cases, and the formation energies by a mean 0.05 eV (4% of their mean size) and at most 0.20 eV, in 9 cases.", "With three times the starts, on the same potential, 1 of 119 states and 1 of 15 tops were new or over 0.05 eV lower."], "states": {"on the face": {"formation_energy_eV": {"from": "HF less ½ H2, in the gas", "rev-vdW-DF2": -1.02, "RPBE": -0.77, "BEEF-vdW": -0.95, "r²SCAN+rVV10": -1.17, "range": "0.40 eV, 41% of their mean size", "signs": "agree"}, "in_rev-vdW-DF2": {"depth_Å": -1.86, "height_over_the_clean_face's_outermost_atoms_Å": 1.51, "nearest_neighbours_Å": {"Ru": [2.12, 2.12]}, "bader_charge_e": -0.64, "largest_move_of_a_film_atom_Å": 0.05, "strain_energy_of_the_film_without_its_guests_on_the_structures_mesh_eV": 0.05, "wavenumbers_cm-1": "95 180 394", "it_and_its_neighbours_Å": "F 0.00 0.00 1.51; Ru 0.16 1.37 -0.10; Ru 0.45 -1.30 -0.10"}}, "shallow": {"formation_energy_eV": {"from": "HF less ½ H2, in the gas", "rev-vdW-DF2": 4.7, "RPBE": 5.05, "BEEF-vdW": 4.72, "r²SCAN+rVV10": 4.56, "range": "0.49 eV, 10% of their mean size", "signs": "agree"}, "energy_over_that_on_the_face_eV": {"rev-vdW-DF2": 5.72, "RPBE": 5.82, "BEEF-vdW": 5.67, "r²SCAN+rVV10": 5.73, "range": "0.15 eV, 3% of their mean size", "signs": "agree"}, "in_rev-vdW-DF2": {"depth_Å": 1.36, "height_over_the_clean_face's_outermost_atoms_Å": -2.23, "nearest_neighbours_Å": {"Ru": [1.99, 2.04, 2.05, 2.08]}, "bader_charge_e": -0.67, "largest_move_of_a_film_atom_Å": 0.57, "strain_energy_of_the_film_without_its_guests_on_the_structures_mesh_eV": 2.74, "wavenumbers_cm-1": "351 426 519", "it_and_its_neighbours_Å": "F 0.00 0.00 -2.23; Ru -0.44 -0.05 -4.17; Ru -0.59 1.60 -1.11; Ru -0.24 -1.69 -1.10; Ru 2.07 0.22 -2.32"}}, "deep": {"formation_energy_eV": {"from": "HF less ½ H2, in the gas", "rev-vdW-DF2": 5.31, "RPBE": 5.61, "BEEF-vdW": 5.31, "r²SCAN+rVV10": 5.19, "range": "0.42 eV, 8% of their mean size", "signs": "agree"}, "energy_over_that_on_the_face_eV": {"rev-vdW-DF2": 6.32, "RPBE": 6.38, "BEEF-vdW": 6.26, "r²SCAN+rVV10": 6.36, "range": "0.12 eV, 2% of their mean size", "signs": "agree"}, "in_rev-vdW-DF2": {"depth_Å": 3.13, "height_over_the_clean_face's_outermost_atoms_Å": -4.06, "nearest_neighbours_Å": {"Ru": [2.08, 2.11, 2.11, 2.12]}, "bader_charge_e": -0.68, "largest_move_of_a_film_atom_Å": 1.2, "strain_energy_of_the_film_without_its_guests_on_the_structures_mesh_eV": 3.49, "wavenumbers_cm-1": "315 331 435", "it_and_its_neighbours_Å": "F 0.00 0.00 -4.06; Ru 1.29 0.13 -2.42; Ru -1.99 -0.21 -4.70; Ru 0.56 -1.38 -5.55; Ru 0.25 1.48 -5.55"}}}, "barriers": {"rates": "By transition-state theory for one atom, at kT/h over the highest in free energy of the top and the two states, with no tunnelling or count of equivalent paths. Only that atom vibrates, harmonically and as in rev-vdW-DF2, with modes under 50 cm⁻¹ raised to that. At a top it has the two modes across its own motion.", "°C": [200, 300, 400], "from the face to the shallow state": {"route": "PET-MAD's route has 3 saddles, of which DFT tried the highest 2. DFT tried the tops of 2 routes.", "inward": {"barrier_eV": {"rev-vdW-DF2": 5.89, "RPBE": 5.96, "BEEF-vdW": 5.78, "r²SCAN+rVV10": 5.99, "range": "0.21 eV, 4% of their mean size"}, "rev-vdW-DF2_zero_point_change_to_the_top_eV": 0.0, "rev-vdW-DF2_prefactor_at_300_°C_per_s": "2.1e+12", "log10_rate_constant_per_s": {"rev-vdW-DF2": [-50.4, -39.5, -31.8], "RPBE": [-51.1, -40.1, -32.3], "BEEF-vdW": [-49.2, -38.5, -30.9], "r²SCAN+rVV10": [-51.4, -40.3, -32.5], "range": [2.2, 1.8, 1.6]}}, "outward": {"no_single_barrier_or_rate": "In rev-vdW-DF2 on the structures' mesh, the route passes a minimum 0.33 eV under this state, at a depth of 1.7 Å, from which it has to climb 0.39 eV. That minimum would hold the atom, and the top's height wouldn't give the time that this way takes.", "top_over_this_state_eV": {"rev-vdW-DF2": 0.18, "RPBE": 0.14, "BEEF-vdW": 0.11, "r²SCAN+rVV10": 0.25, "range": "0.14 eV, 82% of their mean size"}}, "top_in_rev-vdW-DF2": {"depth_Å": 1.27, "height_over_the_clean_face's_outermost_atoms_Å": -2.07, "nearest_neighbours_Å": {"Ru": [2.08, 2.08, 2.14, 2.21]}, "bader_charge_e": -0.69, "largest_move_of_a_film_atom_Å": 1.17, "strain_energy_of_the_film_without_its_guests_on_the_structures_mesh_eV": 3.11, "wavenumbers_cm-1": "226 402", "it_and_its_neighbours_Å": "F 0.00 0.00 -2.07; Ru -0.31 0.41 -4.08; Ru -0.18 -1.34 -0.49; Ru -0.41 1.97 -1.34; Ru 2.07 0.72 -2.34"}, "minima_on_its_two_sides_in_rev-vdW-DF2": {"outer": {"is": "with one of the film's atoms moved by over 1.5 Å", "depth_Å": 1.7, "eV_against_the_top_on_the_structures_mesh": -0.51}, "inner": {"is": "shallow", "depth_Å": 1.36, "eV_against_the_top_on_the_structures_mesh": -0.18}}}, "from the shallow state to the deep state": {"route": "PET-MAD's route has 6 saddles, of which DFT tried the highest 4. DFT tried the tops of 3 routes.", "inward": {"no_single_barrier_or_rate": "In rev-vdW-DF2 on the structures' mesh, the route passes a minimum 0.33 eV under this state, at a depth of 1.7 Å, from which it has to climb 1.88 eV. That minimum would hold the atom, and the top's height wouldn't give the time that this way takes.", "top_over_this_state_eV": {"rev-vdW-DF2": 1.61, "RPBE": 1.58, "BEEF-vdW": 1.46, "r²SCAN+rVV10": 1.74, "range": "0.28 eV, 18% of their mean size"}}, "outward": {"no_single_barrier_or_rate": "In rev-vdW-DF2 on the structures' mesh, the route passes a minimum 0.31 eV under this state, at a depth of 2.4 Å, from which it has to climb 1.14 eV. That minimum would hold the atom, and the top's height wouldn't give the time that this way takes.", "top_over_this_state_eV": {"rev-vdW-DF2": 1.01, "RPBE": 1.02, "BEEF-vdW": 0.87, "r²SCAN+rVV10": 1.11, "range": "0.24 eV, 24% of their mean size"}}, "top_in_rev-vdW-DF2": {"depth_Å": 2.47, "height_over_the_clean_face's_outermost_atoms_Å": -3.34, "nearest_neighbours_Å": {"Ru": [2.01, 2.08, 2.08, 2.26, 2.26]}, "bader_charge_e": -0.71, "largest_move_of_a_film_atom_Å": 0.82, "strain_energy_of_the_film_without_its_guests_on_the_structures_mesh_eV": 3.53, "wavenumbers_cm-1": "301 362", "it_and_its_neighbours_Å": "F 0.00 0.00 -3.34; Ru -1.21 -0.14 -1.74; Ru 1.24 1.66 -3.14; Ru 1.57 -1.35 -3.14; Ru -0.85 -1.52 -4.78; Ru -1.15 1.31 -4.78"}, "minima_on_its_two_sides_in_rev-vdW-DF2": {"outer": {"is": "with one of the film's atoms moved by over 1.5 Å", "depth_Å": 2.39, "eV_against_the_top_on_the_structures_mesh": -1.33}, "inner": {"is": "deep", "depth_Å": 2.57, "eV_against_the_top_on_the_structures_mesh": -0.42}}}}, "doubts": ["Some of these results are doubtful; see the notes after them."], "notes_on_the_results": {"doubts": ["The shallow state isn't the lowest that was found. A structure with one of the film's atoms moved by over 1.5 Å lies 0.33 eV lower, in rev-vdW-DF2 on the structures' mesh, and such structures weren't sought for themselves.", "The deep state has one of the film's atoms 1.2 Å off its site, so its energy includes that rearrangement.", "The deep state isn't the lowest that was found. A structure with one of the film's atoms moved by over 1.5 Å lies 0.33 eV lower, in rev-vdW-DF2 on the structures' mesh, and such structures weren't sought for themselves.", "The top before the shallow state may be too high, as another route couldn't be settled in DFT. The search hadn't ended after 81 DFT calculations.", "The top before the deep state isn't on PET-MAD's lowest route, which gave none in DFT, so it may be too high. The search hadn't ended after 82 DFT calculations."]}, "run_times": ["rev-vdW-DF2 single points on a crystal at several volumes in VASP (2 atoms): 370 s on 16 vCPUs (AMD EPYC).", "RPBE single points on a crystal at several volumes in VASP (2 atoms): 45 s on 16 vCPUs (AMD EPYC).", "BEEF-vdW single points on a crystal at several volumes in VASP (2 atoms): 384 s on 16 vCPUs (AMD EPYC).", "r²SCAN+rVV10 single points on a crystal at several volumes in VASP (2 atoms): 132 s on 16 vCPUs (AMD EPYC).", "a search with the learned potential PET-MAD, 6 runs (78 to 79 atoms): 20 to 6,715 s each on 16 vCPUs (AMD EPYC, Intel Xeon).", "rev-vdW-DF2 relaxation of a slab in VASP, with the learned potential PET-MAD choosing the steps, 19 runs (78 to 79 atoms): 1,101 to 19,241 s each on 16 vCPUs (AMD EPYC, Intel Xeon).", "rev-vdW-DF2 single point on a slab in VASP, with Bader's charges by critic2, 7 runs (78 to 79 atoms): 1,177 to 2,591 s each on 16 vCPUs (AMD EPYC, Intel Xeon).", "RPBE, BEEF-vdW and r²SCAN+rVV10 single points on a slab in VASP, 6 runs (78 to 79 atoms): 3,975 to 10,192 s each on 16 vCPUs (AMD EPYC, Intel Xeon).", "rev-vdW-DF2 test for spin in VASP (78 atoms): 2,540 s on 16 vCPUs (AMD EPYC).", "rev-vdW-DF2 test for spin, force constants of a guest, and single point without it in VASP, 5 runs (79 atoms): 5,048 to 7,643 s each on 16 vCPUs (AMD EPYC).", "rev-vdW-DF2 search for a saddle in VASP, with the learned potential PET-MAD choosing the steps, 12 runs (79 atoms): 2,533 to 5,954 s each on 16 vCPUs (AMD EPYC, Intel Xeon).", "rev-vdW-DF2 relaxations from a saddle's two sides in VASP, with the learned potential PET-MAD choosing the steps, 4 runs (79 atoms): 10,340 to 17,398 s each on 16 vCPUs (AMD EPYC, Intel Xeon).", "rev-vdW-DF2 band between two minima in VASP, with the learned potential PET-MAD choosing the steps, 6 runs (79 atoms): 7,402 to 29,286 s each on 32 vCPUs (AMD EPYC, Intel Xeon).", "rev-vdW-DF2 relaxation of a molecule, and its single points in four functionals, in VASP, 2 runs (2 atoms): 132 to 278 s each on 16 vCPUs (AMD EPYC, Intel Xeon)."]}